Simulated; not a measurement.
{"formula": "KMnVS3", "space_group": "Cmcm", "property": "band gap", "method": {"name": "HSE06, without phonons or spin–orbit coupling", "program": "dft", "known_error": "In our tests on 44 magnetic insulators of 3d metals, HSE06 missed the measured gap, mostly an edge of absorption, by 0.7 eV on average, and was usually too wide."}, "notes": ["Whether the gap is direct is judged in the zone of the magnetic cell, which is twice as large as the crystal's primitive cell and folds its bands.", "HSE06 can open a false gap in a magnetic chalcogenide, pnictide or intermetallic compound of V, Cr, Fe, Co or Ni that is really a metal, or make a real gap far too wide: in one of our tests three times the measured one.", "The remaining notes are on the crystal's structure and ground state.", "r²SCAN can choose the wrong magnetic order, or give one to a crystal that really has none."], "caution": "The crystal's structure or ground state is in some doubt; see the notes after the results.", "structure": {"cell": {"a": 3.714, "b": 14.333, "c": 9.546}, "sites": [["K", "4c", 0, 0.2529, 0.25], ["Mn", "4c", 0, 0.5308, 0.25], ["V", "4a", 0, 0, 0], ["S", "4c", 0, 0.9348, 0.25], ["S", "8f", 0, 0.3858, 0.5476]], "relaxed_in": "r²SCAN", "starting_structure": "a calculated one from the Alexandria database"}, "values": {"band_gap_eV": 1.26, "gap_type": "direct", "least_direct_gap_eV": 1.26}, "ground_state": {"method": "r²SCAN", "program": "dft", "energy_above_hull_meV_per_atom": 61, "band_gap_eV": 0.19, "magnetic_order": "antiferromagnetic"}, "notes_on_the_results": {"notes": ["The remaining notes are on the crystal's structure and ground state.", "In its magnetic order, a distortion strains the crystal by up to 0.7% and shifts atoms by up to 0.04 Å, which is averaged out in the structure that is given.", "Calculated moments can open a gap as narrow as this crystal's in one that is really a metal, as r²SCAN's do in TaSe₂, though a real gap may also be wider."]}, "run_times": {"this_property": ["HSE06 single point with band energies (24 atoms, 18 k-points, bands at 8 k-points, spin-polarised): 56 s on 32 vCPUs (Intel Xeon)."]}}